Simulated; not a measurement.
{"formula": "Ba2MgBi2", "space_group": "Cmc2_1", "property": "second-order optical susceptibility", "method": {"name": "r²SCAN perturbation theory to third order, for the electrons at low frequency with the ions held, on the structure from r²SCAN+rVV10", "program": "The DFT code, with our own scripts for the figures over directions", "known_error": "In our tests on CdTe, ZnGeP₂, GaAs and ZnO, whose gaps in r²SCAN are under 1.5 eV, the largest entries were 1.2, 1.2, 1.35 and 3.2 times those measured with infrared light (ZnO's by Zu et al., arXiv:2304.14532), and a smaller entry was far rougher."}, "notes": ["The response has local fields but no excitons, and keeps r²SCAN's own gap, which is about 0.9 eV on its k-mesh, though a mesh can miss the band edges.", "d is half of χ⁽²⁾, in Voigt's notation with x, y and z along a, b and c. Symmetry, and Kleinman's at low frequency, gives the entries that aren't listed, and all change sign in the inverted crystal.", "A powder's d is Kurtz and Perry's root mean square over orientations, which ignores phase matching. The largest d is a size, without its sign.", "If spin–orbit coupling, which this response leaves out, makes the real gap narrower than r²SCAN's is without it, the electrons' response is probably larger, and if it closes or inverts the gap these values don't hold.", "The tests that give the known error had no compound of Bi.", "The remaining notes are on the crystal's structure and ground state.", "The ground state's two gaps alone don't show whether spin–orbit coupling has inverted the bands.", "Without spin–orbit coupling, the gap in r²SCAN+rVV10 of a compound of Pb, Bi or Po can be far wider than the real one, as it is in PbTe and Bi₂Te₃.", "With spin–orbit coupling a gap in r²SCAN+rVV10 is usually too narrow, unless the bands are inverted, so it needn't be nearer the real one than the gap without."], "values": {"powder_d_pm_per_V": 12.5, "largest_d_with_pump_and_harmonic_polarised_alike_pm_per_V": 16.2, "light_polarised_for_that_d": "at θ = 24° from z, at any φ", "d_pm_per_V": {"d33": -16.0, "d32": -8.84, "d31": -8.81}, "refractive_indices_for_light_polarised": {"along a": 3.223, "along b": 3.126, "along c": 3.175}, "miller_ratio_pm_per_V": 0.017}, "structure": {"cell": {"a": 4.996, "b": 18.659, "c": 8.538}, "sites": [["Ba", "4a", 0, 0.0325, 0], ["Ba", "4a", 0, 0.205, 0.3254], ["Mg", "4a", 0, 0.4076, 0.148], ["Bi", "4a", 0, 0.1686, 0.7278], ["Bi", "4a", 0, 0.4372, 0.7929]], "relaxed_in": "r²SCAN+rVV10", "starting_structure": "a calculated one from the Open Quantum Materials Database"}, "ground_state": {"method": "r²SCAN+rVV10", "program": "dft", "energy_above_hull_meV_per_atom": 0, "magnetic_order": "none"}, "notes_on_the_results": {"notes": ["Miller's ratio is the powder's d over the cube of the mean linear susceptibility. The run bounds its own numerical error at 0.02 pm/V in an entry of d."]}, "run_times": {"this_property": ["r²SCAN DFPT Raman tensors and χ⁽²⁾ with their ground state (10 atoms, 75 k-points, 1,008-point k-mesh for the density and further k-points of its own for the field's response): 45 min on 16 vCPUs (Intel Xeon)."]}}